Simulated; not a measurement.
{"formula": "Lu2CoAl3", "space_group": "P6_3/mmc", "property": "orbital make-up of the electronic states", "method": {"name": "r²SCAN, with Löwdin's projections of the states", "program": "our DFT code", "known_error": "In our tests on 61 crystals, our DFT code and VASP agreed within 0.05 eV on a centre and 1 point on a share nine times in ten, but another choice of orbitals often changes a share by 10 to 60% of itself, and typically moves a centre by 0.1 eV, or by 0.3 for an early metal's d and 0.7 for a metal's p."}, "notes": ["Our DFT code projects the states on free atoms' orbitals, made orthogonal by Löwdin's method, and our own script averages over energy, so counts and shares are approximate.", "A shell's centre is the mean energy of the middle 80% of its filled states, over all its element's atoms, and its marks are the means around their 10% and 90% points. Its count includes its share of the bonds, so a formally empty shell has one too.", "Energies are from the Fermi level, and states are counted down to −12 eV, or −17 for Lu 5d and Al 3p. A shell may have gaps between its marks, so its centre is a mean and needn't be a level. Weight in a distant band can pull a mark far out, and the centre too.", "Densities of states are of both spins, and are converged to about 5%, except beside narrow peaks and in dips. Those at the Fermi level are averaged over about 0.1 eV, so beside a steep edge they take in its tail.", "The rest of the states lies in shells that aren't named, such as most elements' outer s, or in no orbital, as between the atoms. Most metals' empty p shells aren't projected on, so their neighbours' counts and shares take in part of that weight.", "The d shell of Lu is wide enough to take in part of the neighbours' states, so its weight in the filled states and at the Fermi level can be too high.", "r²SCAN puts Lu's filled 4f levels too high, so their centre is too shallow.", "These states are calculated without spin–orbit coupling, which would split Lu 4f.", "The remaining notes are on the crystal's structure and ground state.", "r²SCAN can give a metal moments that are too large, or that the real one lacks, and can choose the wrong order."], "caution": "The crystal's structure or ground state is in some doubt; see the notes after the results.", "structure": {"cell": {"a": 5.376, "c": 8.494}, "sites": [["Lu", "4f", "1/3", "2/3", 0.0576], ["Co", "2a", 0, 0, 0], ["Al", "6h", 0.8361, 0.6722, 0.25]], "relaxed_in": "r²SCAN", "starting_structure": "a calculated one from the Materials Project"}, "values": {"filled_shells": {"Lu 5d": {"electrons_per_atom": 2.2, "centre_eV": -2.27, "lower_mark_eV": -5.9, "upper_mark_eV": -0.4}, "Lu 4f": {"electrons_per_atom": 14.0, "centre_eV": -4.78, "lower_mark_eV": -4.8, "upper_mark_eV": -4.7}, "Co 3d": {"electrons_per_atom": 7.9, "centre_eV": -1.77, "lower_mark_eV": -3.0, "upper_mark_eV": -0.7}, "Al 3p": {"electrons_per_atom": 2.4, "centre_eV": -3.14, "lower_mark_eV": -6.9, "upper_mark_eV": -0.8}}, "states_at_the_fermi_level_per_eV_per_atom": 0.42, "mean_states_per_eV_per_atom_in_ranges_from_the_fermi_level": {"−1.5 to 0 eV": 0.79, "−0.3 to 0 eV": 0.47, "0 to 0.3 eV": 0.5, "0 to 1.5 eV": 0.63}, "shares_at_the_fermi_level_percent": {"Lu 5d": 46, "Co 3d": 22, "Al 3p": 19, "the rest": 13}, "states_at_the_fermi_level_per_eV_per_atom_of_its_element": {"Lu 5d": 0.58, "Lu 4f": 0.002, "Co 3d": 0.55, "Al 3p": 0.16}}, "ground_state": {"method": "r²SCAN", "program": "our DFT code", "energy_above_hull_meV_per_atom": 0, "magnetic_order": "antiferromagnetic"}, "notes_on_the_results": {"notes": ["Within 1.5 eV of the Fermi level the density of states, per eV and atom and averaged over about 0.1 eV, is highest (1.08) at −1.15 eV. Within 1.5 eV of the Fermi level it is lowest (0.36) at the upper end of that range.", "The remaining notes are on the crystal's structure and ground state.", "Learned potentials relaxed some other structures of this formula and put them higher, and DFT didn't calculate them, so one may still be lower.", "A non-collinear magnetic order, of which none was calculated, is likely to be lower.", "In its magnetic order, a distortion strains the crystal by up to 0.2%, which is averaged out in the structure that is given."]}, "run_times": {"this_property": ["Our DFT code, r²SCAN single point with density of states (24 atoms, 140 k-points, 672-point k-mesh for the density of states, spin-polarised): 1.9 min on 16 vCPUs (AMD EPYC)."]}}